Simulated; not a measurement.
{"formula": "ScVO4", "space_group": "I4_1/a", "property": "a calculation that gave no result", "of": {"calculation": "a search for hops in a learned potential", "settings": {"ion": "O", "by": "interstitial"}}, "method": {"name": "a search for hops in a learned potential, for the crystal as relaxed in r²SCAN", "program": "UPET 0.3.1, and the DFT code"}, "notes": ["The remaining notes are on the crystal's structure and ground state.", "In our tests on thirteen oxides of pentavalent V, the gap in r²SCAN was from 13% narrower than the measured one to 30% wider, and more often wider."], "structure": {"origin_choice": 2, "cell": {"a": 4.851, "c": 10.621}, "sites": [["Sc", "4a", 0, 0.25, 0.125], ["V", "4b", 0, 0.25, 0.625], ["O", "16f", 0.1617, 0.0111, 0.2928]], "relaxed_in": "r²SCAN", "starting_structure": "a calculated one from the Open Quantum Materials Database"}, "ground_state": {"method": "r²SCAN", "program": "dft", "energy_above_hull_meV_per_atom": 24, "magnetic_order": "none"}, "notes_on_the_results": {"notes": ["No barrier is given for interstitial O, since the search in the learned potential failed to reach the saddle of a hop that may decide the barrier, and a second search, in PET-OMat, gave no sound path either. So DFT had no sound path to calculate. The search ran in the learned potential PET-MAD, in a supercell of 96 atoms that repeats every 9.7 Å, with the crystal's lattice held. The interstitial and its saddles were then relaxed again in a cell of 192 atoms (12.6 Å), whose energies are given. The potential has no notion of charge. The interstitial can rest in several forms. Form A is at (0.33, 0.38, 0.01), with 1 V at 1.94 Å and 1 O at 1.43 Å. Form B, which is 0.10 eV higher, is at (0.13, 0.15, 0.30), with 2 Sc at 2.07 to 2.11 Å and 1 O at 1.40 Å. Form C, which is 0.17 eV higher, is at (0.38, 0.04, 0.06), with 1 V at 1.86 Å and 1 O at 1.44 Å. Energies are counted from the interstitial's lowest form. The interstitial's lowest hops are one from form A to form B, of 0.76 Å, with its saddle at 0.18 eV; one from form B to form C, of 0.94 Å, at 0.20 eV; one from form A to form C, in which 2 atoms move together, by 0.94 and 0.76 Å, at 0.42 eV; one from form A to form A, in which 2 atoms move together, by 2.14 and 0.76 Å, at 0.91 eV; one from form C to form C, in which 2 atoms move together, by 2.22 and 0.94 Å, at 0.94 eV. Of 40 candidate hops, 6 were followed to a saddle, and 1 of those proved to be several hops in a row. The search dropped 3 of the 40 beforehand, for lying over about 5 eV halfway or for sliding to another resting place. As the potential relaxes them, without DFT, the hops that it followed to a saddle cross the crystal along c at 0.91 eV, which is at best an upper limit. That figure doesn't count as a value. Halfway along, and roughly relaxed by the potential in the smaller cell, 2 hops whose saddles weren't reached lie at 0.35 eV and 0.36 eV. The search broke down there, so that is no result. Their bands had their highest images at 0.74 eV and 1.10 eV when given up, which is no result either. The search was then repeated with PET-OMat as the potential. As the potential relaxes them, without DFT, the hops that it followed to a saddle cross the crystal in all three directions at 0.67 eV, which is at best an upper limit. That figure doesn't count as a value. Halfway along, and roughly relaxed by the potential in the smaller cell, 2 hops whose saddles weren't reached lie at 0.20 eV and 0.39 eV. The search broke down there, so that is no result. Their bands had their highest images at 0.89 eV and 13.03 eV when given up, which is no result either. Every barrier, place, length and energy here, but the perfect crystal's, comes from structures that the learned potential relaxed and DFT didn't. Fixed settings of the search for hops, unless a run says otherwise: BFGS relaxes the defect's forms to 0.015 eV/Å or for 150 steps, whichever comes first. Each hop is first relaxed halfway along, in up to 5 of the roomiest ways past the atoms in between. Only hops that may bear on a barrier, and a few more, get a band, by one of those ways. Another way gets one only if its middle lies below that band's top, so a lower way can be missed. A band starts with 5 to 9 images between its ends, and has springs of 1 eV/Å² and the improved tangent. FIRE moves it to 0.3 eV/Å or for 25 steps, and then, with its top image climbing and looser limits for the others, to 0.04 eV/Å or for 80 steps. A band that passes a resting place is split there. A top image that hasn't settled is then moved on its own, by BFGS. A hop is given up if its ends relax to other places, if over 0.12 eV/Å is left on its top image, or if an atom jumps over 2.2 Å between images. In a larger cell BFGS relaxes each form and saddle to 0.01 eV/Å or for 110 steps, with a saddle kept from moving along its unstable mode, or along its band if none is found. It counts as lost there if its fastest atom's distance to one of its 4 nearest neighbours changes by over 0.3 Å. Any band still running 120 minutes into the search is stopped, and so is any relaxation at 180 minutes. Fixed settings of the denser bands in PET-MAD: up to 12 hops that still have no saddle, and may decide the easiest path or the barrier that was asked for, get such bands from two starts, and keep the lower. Those have 7 to 35 images between their ends, whatever number the run has set, and springs of 5 eV/Å². FIRE moves them whole for up to 250 steps, and only then do their top images climb, by BFGS. They are given up 220 minutes into the search, and in this potential the search's other two limits on time are 180 minutes longer than usual. Within one search, any second potential only recalculates the energies, with no atom moved, and its figures aren't given here.", "The remaining notes are on the crystal's structure and ground state.", "The crystal lies 24 meV per atom above another structure of this formula, a measured one (COD 4501809) in space group I4_1/amd."]}, "run_times": {"this_calculation": ["The learned potential PET-MAD, relaxations and nudged elastic bands for an interstitial's hops, then single points of the smaller cell in PET-OMat (97 atoms, at least 6 paths, minima and saddles relaxed again with 193 atoms): 4.0 h on 16 vCPUs (AMD EPYC).", "The learned potential PET-OMat, relaxations and nudged elastic bands for an interstitial's hops, then single points of the smaller cell in PET-MAD (97 atoms, at least 9 paths, minima and saddles relaxed again with 193 atoms): 4.0 h on 16 vCPUs (Intel Xeon).", "Together these used 129 vCPU-hours."]}}